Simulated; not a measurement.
{"formula": "Sr3ZnNb2O9", "space_group": "P-3m1", "property": "dielectric response", "method": {"name": "r²SCAN perturbation theory, at 0 K", "program": "dft"}, "notes": ["The indices and the reflectance, at normal incidence, hold well below the gap and above the vibrations, and the polarisability is by Clausius and Mossotti's relation. A single permittivity is a mean over directions, and the single index and the reflectance follow from the mean electronic permittivity. The principal indices are listed lowest first, and the birefringence is their spread.", "Tensors have x along a and y in the plane of a and b, and a Born tensor is that of the atom at its site's listed position, with a row for each direction of the field. An element's sites are numbered in the structure's order.", "The listed frequencies are harmonic, at Γ and transverse, with each degenerate set given once, and a negative one is imaginary. Stability away from Γ wasn't calculated.", "The remaining notes are on the crystal's structure and ground state.", "In a wide-gap oxide of Ti, V, Nb, Ta, Mo or W, the gap in r²SCAN is typically 0 to 15% below the measured edge of absorption, by our tests."], "values": {"static_permittivity": null, "electronic_permittivity": 4.47, "ionic_permittivity": null, "refractive_index": 2.12, "principal_refractive_indices": [2.098, 2.124, 2.124], "birefringence": 0.026, "reflectance_below_the_gap": 0.128, "electronic_polarisability_Å3_per_formula_unit": 24.9, "static_permittivity_tensor": null, "electronic_permittivity_tensor": [[4.51, 0, 0], [0, 4.51, 0], [0, 0, 4.4]], "born_charges_e": [{"site": "Sr1", "mean": 2.53, "tensor": [[2.78, 0, 0], [0, 2.78, 0], [0, 0, 2.02]]}, {"site": "Sr2", "mean": 2.57, "tensor": [[2.45, 0, 0], [0, 2.45, 0], [0, 0, 2.82]]}, {"site": "Zn", "mean": 3.0, "tensor": [[2.95, 0, 0], [0, 2.95, 0], [0, 0, 3.11]]}, {"site": "Nb", "mean": 6.8, "tensor": [[6.98, 0, 0], [0, 6.98, 0], [0, 0, 6.44]]}, {"site": "O1", "mean": -2.95, "tensor": [[-1.75, 0, 0], [0, -4.25, -1.87], [0, -1.56, -2.85]]}, {"site": "O2", "mean": -2.57, "tensor": [[-2.97, 0.63, -0.81], [0.63, -2.23, 0.47], [-0.86, 0.5, -2.51]]}], "infrared_active_frequencies_cm-1": [-48, 75, 86, 90, 103, 172, 195, 197, 249, 292, 398, 421, 549, 618, 663, 848], "permittivity_that_each_adds": null, "other_optical_frequencies_cm-1": [-74, -62, 58, 90, 95, 192, 277, 285, 373, 425, 597, 847], "highest_polar_longitudinal_frequency_cm-1": 849}, "structure": {"cell": {"a": 5.671, "c": 6.971}, "sites": [["Sr", "1a", 0, 0, 0], ["Sr", "2d", "1/3", "2/3", 0.3349], ["Zn", "1b", 0, 0, 0.5], ["Nb", "2d", "1/3", "2/3", 0.8208], ["O", "3e", 0.5, 0, 0], ["O", "6i", 0.1697, 0.8303, 0.6733]], "relaxed_in": "r²SCAN", "starting_structure": "a calculated one from the Materials Project"}, "ground_state": {"method": "r²SCAN", "program": "dft", "energy_above_hull_meV_per_atom": 0, "magnetic_order": "none"}, "notes_on_the_results": {"notes": ["The static permittivity is too unsure to count as a result. A vibration at Γ is imaginary, at 74i cm⁻¹, so in r²SCAN the crystal would distort, unless zero-point motion or heat holds it. The ions' response holds only at a minimum. Moving the atoms along the vibration at 74i cm⁻¹ would lower the space group to P321. From the electrons and the real vibrations alone, the static permittivity would be 107 in the plane of a and b and 58.6 along c, with a mean of 91.1.", "The lowest optical vibration's kinetic energy is 100% O, and the highest one's 100% O.", "By site, the lowest vibration's kinetic energy is 54% O2 and 46% O1.", "The structure's symmetry forbids piezoelectricity."], "on_the_method": {"known_error": "In our tests against measurements, in r²SCAN, electronic permittivities under 5, in transition metals' compounds, were typically 10% off (4 crystals)."}}, "run_times": {"this_property": ["r²SCAN DFPT Γ-point phonons, permittivity and Born charges with their ground state (15 atoms, 4×4×4 k-mesh, further k-points of its own for the field's response): 36 s on 16 vCPUs (Intel Xeon)."]}}